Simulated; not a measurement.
{"formula": "AgCuS", "space_group": "Cmcm", "property": "band gap", "method": {"name": "HSE06, without phonons or spin–orbit coupling, but for the values that name the coupling", "program": "dft", "known_error": "In our tests on 80 compounds of Cu or Ag, HSE06 missed the measured gap by 0.35 eV on average, and was usually too narrow."}, "values": {"band_gap_eV": 1.02, "gap_type": "direct", "valence_top_at": "Γ", "conduction_bottom_at": "Γ", "least_direct_gap_eV": 1.02, "band_gap_with_spin_orbit_eV": 1.02}, "measured": ["Measured on AgCuS (room-temperature orthorhombic (beta), Cmc21): band gap 1.25 eV (powder, 300 K, diffuse reflectance).", "Measured on AgCuS (room-temperature orthorhombic (beta), Cmc21): band gap 0.9 eV (optical diffuse reflectance)."], "structure": {"cell": {"a": 3.93, "b": 6.766, "c": 8.273}, "sites": [["Ag", "4a", 0, 0, 0], ["Cu", "4c", 0, 0.4709, 0.25], ["S", "4c", 0, 0.8071, 0.25]], "relaxed_in": "r²SCAN", "starting_structure": "a measured one from the Crystallography Open Database"}, "ground_state": {"method": "r²SCAN", "program": "dft", "energy_above_hull_meV_per_atom": 17, "band_gap_eV": 0.4, "magnetic_order": "none"}, "notes_on_the_results": {"notes": ["Spin–orbit coupling doesn't change the gap in r²SCAN on this structure, and so is taken not to change HSE06's."]}, "run_times": {"this_property": ["HSE06 single point with band energies (6 atoms, 144 k-points, bands at 5 k-points): 16 s on 16 vCPUs (AMD EPYC).", "r²SCAN+SOC single point with band energies (6 atoms, 144 k-points, with a search for the band edges over many further k-points): 8 s on 16 vCPUs (AMD EPYC).", "Together these used 6.4 vCPU-minutes.", "Of these, the runs added for a study of the band edges with spin–orbit coupling (methods run: r²SCAN+SOC) used 2.1 vCPU-minutes.", "A calculation may also rest on runs that weren't added for it."]}}